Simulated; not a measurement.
{"formula": "Cd4OS3", "space_group": "Pmn2_1", "property": "band gap", "method": {"name": "HSE06, without phonons or spin–orbit coupling, but for the values that name the coupling", "program": "dft", "known_error": "In our tests on 150 semiconductors to which it gave 1 to 4 eV, HSE06 missed the measured gap by 0.3 eV on average, and was up to about 1 eV too narrow in ionic ones."}, "values": {"band_gap_eV": 1.77, "gap_type": "direct", "valence_top_at": "Γ", "conduction_bottom_at": "Γ", "least_direct_gap_eV": 1.77, "band_gap_with_spin_orbit_eV": 1.77}, "structure": {"cell": {"a": 8.03, "b": 6.96, "c": 6.507}, "sites": [["Cd", "2a", 0, 0.1262, 0], ["Cd", "2a", 0, 0.8214, 0.4485], ["Cd", "4b", 0.2285, 0.6793, 0.0023], ["O", "2a", 0, 0.8263, 0.1096], ["S", "2a", 0, 0.1543, 0.6091], ["S", "4b", 0.2465, 0.3294, 0.1117]], "relaxed_in": "r²SCAN", "starting_structure": "a calculated one from the Alexandria database"}, "ground_state": {"method": "r²SCAN", "program": "dft", "energy_above_hull_meV_per_atom": 37, "band_gap_eV": 1.14, "magnetic_order": "none"}, "notes_on_the_results": {"notes": ["Spin–orbit coupling doesn't change the gap in r²SCAN on this structure, and so is taken not to change HSE06's."]}, "run_times": {"this_property": ["HSE06 single point with band energies (16 atoms, 54 k-points, bands at 3 k-points): 68 s on 16 vCPUs (AMD EPYC).", "r²SCAN+SOC single point with band energies (16 atoms, 36 k-points, with a search for the band edges over many further k-points): 54 s on 16 vCPUs (AMD EPYC).", "Together these used 33 vCPU-minutes.", "Of these, the runs added for a study of the band edges with spin–orbit coupling (methods run: r²SCAN+SOC) used 14 vCPU-minutes.", "A calculation may also rest on runs that weren't added for it."]}}